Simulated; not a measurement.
{"formula": "Ti2TaSe6", "space_group": "P-31m", "property": "optical response and colour of a metal", "method": {"name": "r²SCAN+rVV10", "program": "dft", "known_error": "In our tests on 21 metals, its reflectance near 633 nm missed the measured one by 4 percentage points in the median, but by 19 to 28 in copper, TiN and AuAl₂, and in an earlier test by 38 in VN."}, "notes": ["The spectrum is that of independent particles, without local fields or spin–orbit coupling. The free electrons' damping isn't calculated, but taken as 0.1 eV. The transitions between bands are smeared by 0.1 eV, and their lifetimes, which would smooth peaks and dips, are left out.", "A reflectance is a flat surface's at normal incidence, and the colour is that of its mirror reflection in daylight. They and ε are means over polarisations. The film is free-standing and has that mean ε, and the sunlight is AM1.5G. The sphere is far smaller than the wavelength, and a value for a range is a mean over photon energy. The dip is the lowest clear local minimum from 390 to 750 nm, and its place is only rough.", "Local fields would change ε most for light polarised perpendicular to its layers.", "The lowest plasmon is taken as the first energy at which ε₁ rises through zero with an ε₂ under 2, or under 5 if that zero is sharp. The strongest peak of energy loss can lie far higher. Over 8 eV ε₁ often grazes zero, so the plasmon can be many eV wide, and another zero could have counted. Its energy hasn't been tested against measurement."], "caution": "The crystal's structure or ground state is in some doubt; see the notes after the results.", "structure": {"cell": {"a": 6.11, "c": 6.159}, "sites": [["Ti", "2c", "1/3", "2/3", 0], ["Ta", "1a", 0, 0, 0], ["Se", "6k", 0.3353, 0, 0.2532]], "relaxed_in": "r²SCAN+rVV10", "starting_structure": "a guess, made by putting other elements into another crystal's structure, and relaxing or resizing it with learned potentials"}, "values": {"unscreened_plasma_energy_of_free_electrons_eV": 2.89, "least_unscreened_plasma_energy_over_polarisations_eV": 1.08, "polarisation_of_plasmon_and_onset": "across c", "lowest_plasmon_eV": 20.25, "interband_onset_eV": null, "reflectance_percent": {"450 nm": 24, "550 nm": 35, "633 nm": 44, "650 nm": 46}, "permittivity_at_633_nm": {"ε1": 0.31, "ε2": 8.5}, "dip_in_reflectance": {"wavelength_nm": 470, "reflectance_percent": 23}, "interband_ε2": {"0.5 eV": 13, "0.75 eV": 11, "1 eV": 13, "1.25 eV": 14, "1.5 eV": 15, "2 eV": 7.9, "3 eV": 5.6, "5 eV": 9.2}, "colour_CIELAB": {"L*": 66, "a*": 7, "b*": 17, "C*": 18}, "sunlight_absorbed_by_an_opaque_piece_percent": 59, "daylight_through_a_10_nm_film_percent": 55, "width_of_hyperbolic_range_eV": 0.1, "absorption_of_a_small_sphere_in_water_um2_per_um3": {"400 to 700 nm": 17, "700 to 1350 nm": 6.0}, "mean_interband_ε2_from_800_to_2500_nm": 13}, "ground_state": {"method": "r²SCAN+rVV10", "program": "dft", "energy_above_hull_meV_per_atom": 0, "magnetic_order": "none"}, "notes_on_the_results": {"notes": ["The free electrons' plasma energy is 2.89 eV (3.5 across c and 1.1 along c). The plasmon is given for light polarised across c, where the crystal conducts best. That polarisation's ε₁ first rises through zero at 0.88 eV, but with an ε₂ of 17 that is too damped to count as a plasmon. The lowest zero that is sharp, or has little loss, is the plasmon at 20.25 eV.", "Up to 8 eV, the mean ε₂ of the transitions between bands has local peaks of 15 at 1.5 eV and 10 at 4.2 eV. For light polarised across c, the ε₂ of the transitions between bands is already over 1 at 0.3 eV, the lowest energy that is looked at, so no onset is given. A clear window, in which it stays under 1 just above the plasmon, is looked for only where the plasmon lies under 5 eV.", "At 633 nm, by axis, ε is −3.9 + 10i across c and 8.8 + 5.0i along c. Depending on the polarisation, it reflects 52% across c and 29% along c, a contrast of 23 points.", "Between 0.5 and 5 eV, a small sphere of it in water absorbs with its most prominent peak at 2.31 eV, where its cross-section for each volume is 25 μm² per μm³ and ε is −0.52 + 5.8i for the polarisation that absorbs most. By 5 eV that cross-section has risen further, to 47. The sphere's plasmon needs ε₁ near −3.5 and a small ε₂.", "From 0.35 eV to 0.45 eV the crystal is hyperbolic: ε₁ is negative for one polarisation and positive for another, and in both larger in size than ε₂. The loss matters least at 0.37 eV, where ε is −56 + 35i across c and 4.1 + 2.4i along c. Its lower end is set by the positive ε₁, and just beyond it ε is 2.6 + 3.0i along c. Its upper end is set by the negative ε₁, and just beyond it ε is −30 + 31i across c.", "The remaining notes are on the crystal's structure and ground state.", "Learned potentials relaxed some other structures of this formula and put them higher, and DFT didn't calculate them, so one may still be lower."]}, "run_times": {"this_property": ["r²SCAN+rVV10 single point with independent-particle optics (9 atoms, 7×7×7 k-mesh, 141 bands, k·p interpolation between the k-points): 84 s on 4 vCPUs (AMD EPYC)."]}}